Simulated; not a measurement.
{"formula": "LaICl2", "space_group": "P2_1/m", "property": "orbital make-up of the electronic states", "method": {"name": "r²SCAN+rVV10, with Löwdin's projections of the states", "program": "our DFT code", "known_error": "In our tests on 61 crystals, our DFT code and VASP agreed within 0.05 eV on a centre and 1 point on a share nine times in ten, but another choice of orbitals often changes a share by 10 to 60% of itself, and typically moves a centre by 0.1 eV, or by 0.3 for an early metal's d and 0.7 for a metal's p."}, "notes": ["Our DFT code projects the states on free atoms' orbitals, made orthogonal by Löwdin's method, and our own script averages over energy, so counts and shares are approximate.", "A shell's centre is the mean energy of the middle 80% of its filled states, over all its element's atoms, and its marks are the means around their 10% and 90% points. Its count includes its share of the bonds, so a formally empty shell has one too.", "Energies are from the valence-band top, and states are counted down to −12 eV, or −17 for La 5d, I 5p and Cl 3p. A shell may have gaps between its marks, so its centre is a mean and needn't be a level. Weight in a distant band can pull a mark far out, and the centre too.", "The shares of the highest filled and the lowest empty state are means over any states that are degenerate with them. Those within 0.3 eV can differ, since a flatter band nearby can outweigh that state.", "The rest of the states lies in shells that aren't named, such as most elements' outer s, or in no orbital, as between the atoms. Most metals' empty p shells aren't projected on, so their neighbours' counts and shares take in part of that weight.", "The d shell of La is wide enough to take in part of the neighbours' states, so its weight in the filled states can be too high.", "The f shell of La is empty in the free atom, so its count is mixed in from other states, and its weight in the filled states depends much on the projection.", "r²SCAN puts the empty f levels of La too low, so their share of the lowest empty states can be too high.", "These states are calculated without spin–orbit coupling, which would split I 5p.", "The remaining notes are on the crystal's structure and ground state.", "The gap of a halide in r²SCAN+rVV10 is typically 25 to 35% too narrow, by our tests.", "With spin–orbit coupling a gap in r²SCAN+rVV10 is usually too narrow, so it needn't be nearer the real one than the gap without."], "structure": {"cell": {"a": 7.251, "b": 4.486, "c": 7.936, "beta": 113.79}, "sites": [["La", "2e", 0.1745, 0.25, 0.3397], ["I", "2e", 0.7499, 0.25, 0.9348], ["Cl", "2e", 0.0947, 0.25, 0.6758], ["Cl", "2e", 0.6076, 0.25, 0.4181]], "relaxed_in": "r²SCAN+rVV10", "starting_structure": "a calculated one from the Open Quantum Materials Database"}, "values": {"filled_shells": {"La 5d": {"electrons_per_atom": 1.6, "centre_eV": null, "lower_mark_eV": null, "upper_mark_eV": -1.0}, "La 4f": {"electrons_per_atom": 0.2, "centre_eV": -1.91, "lower_mark_eV": -3.5, "upper_mark_eV": -0.5}, "I 5p": {"electrons_per_atom": 5.3, "centre_eV": -1.1, "lower_mark_eV": -2.7, "upper_mark_eV": -0.3}, "Cl 3p": {"electrons_per_atom": 5.4, "centre_eV": -2.81, "lower_mark_eV": -4.0, "upper_mark_eV": -1.4}}, "shares_within_0.3_eV_of_the_valence_band_top_percent": {"I 5p": 87, "Cl 3p": 7, "La 5d": 3, "La 4f": 1, "the rest": 1}, "shares_within_0.3_eV_of_the_conduction_band_bottom_percent": {"La 4f": 95, "La 5d": 3, "Cl 3p": 1, "the rest": 1}, "shares_of_the_highest_filled_state_percent": {"I 5p": 85, "Cl 3p": 10, "La 5d": 3, "La 4f": 1, "the rest": 1}, "shares_of_the_lowest_empty_state_percent": {"La 4f": 70, "La 5d": 22, "Cl 3p": 1, "I 5p": 1, "the rest": 5}}, "ground_state": {"method": "r²SCAN+rVV10", "program": "our DFT code", "energy_above_hull_meV_per_atom": 0, "magnetic_order": "none"}, "notes_on_the_results": {"notes": ["Part of La 5d lies far down, among the s bands, which pull its lower mark down to −13.7 eV, and can pull its centre too, which comes out at −3.91 eV, so neither is given as a value."]}, "run_times": {"this_property": ["Our DFT code, r²SCAN+rVV10 single point with density of states (8 atoms, 96 k-points, 936-point k-mesh for the density of states): 35 s on 16 vCPUs (Intel Xeon)."]}}